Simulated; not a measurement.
{"formula": "V3C2", "space_group": "Cmcm", "property": "plasma frequency and Fermi velocity", "method": {"name": "r²SCAN", "program": "The DFT code and BoltzTraP2 26.3.1", "known_error": "In our tests on 28 metals, its plasma frequencies missed the measured ones by 13% in the median and were mostly too high, most of all in the magnets Fe and FeSn, at 1.7 and 2.6 times the measured."}, "notes": ["BoltzTraP2 interpolated the bands from 344 irreducible k-points. The sums over the Fermi surface are at 300 K, without spin–orbit coupling. The plasma frequency is Drude's, unscreened. All electrons are taken to have one mean free path λ, which isn't calculated. Correlations that make electrons heavier are left out."], "caution": "The crystal's structure or ground state is in some doubt; see the notes after the results.", "structure": {"cell": {"a": 2.92, "b": 9.378, "c": 7.083}, "sites": [["V", "4c", 0, 0.0894, 0.25], ["V", "8f", 0, 0.3603, 0.072], ["C", "4a", 0, 0, 0], ["C", "4c", 0, 0.7374, 0.25]], "relaxed_in": "r²SCAN", "starting_structure": "a calculated one from the Alexandria database"}, "values": {"plasma_frequency_eV": 3.78, "rms_fermi_velocity_1e5_m_per_s": 3.46, "resistivity_times_mean_free_path_1e-16_ohm_m2": 13.0, "lowest_plasma_frequency_eV": 3.27, "highest_plasma_frequency_eV": 4.49, "resistivity_times_mean_free_path_along_best_axis_1e-16_ohm_m2": 10.1, "resistivity_times_mean_free_path_along_worst_axis_1e-16_ohm_m2": 16.6}, "ground_state": {"method": "r²SCAN", "program": "dft", "energy_above_hull_meV_per_atom": 27, "magnetic_order": "none"}, "notes_on_the_results": {"notes": ["The plasma frequency is 4.49 eV along c, 3.46 along a and 3.27 along b, with a root mean square of 3.78.", "The resistivity times λ is 10.1 × 10⁻¹⁶ Ω m² along c, 14.0 along a and 16.6 along b, with a harmonic mean of 13.0.", "The remaining notes are on the crystal's structure and ground state.", "Learned potentials relaxed some other structures of this formula and put them higher, and DFT didn't calculate them, so one may still be lower."]}, "run_times": {"this_property": ["r²SCAN single point with band energies (10 atoms, 432 k-points, bands at 144 k-points): 17 s on 4 vCPUs (AMD EPYC).", "r²SCAN single point with band energies, 2 runs (10 atoms, 432 k-points): 7 s (bands at 344 k-points) and 8 s (bands at 320 k-points) on 16 vCPUs (AMD EPYC).", "BoltzTraP2, band interpolation and Boltzmann transport, 2 runs (10 atoms, 7 bands): 4 s (144 irreducible k-points) and 4 s (344 irreducible k-points) on 4 vCPUs (AMD EPYC).", "Together these used 5.7 vCPU-minutes."]}}